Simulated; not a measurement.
{"molecule": "RhF(NH2)", "what": "The cross section and rate for the ionisation of amidofluororhodium by electrons, with its polarisability, in the gas", "formula": "H2FNRh", "ligands": {"NH2": "amido"}, "about": "Each species is calculated as one molecule in vacuum, in its lowest form found. Molecules are chosen to fill series, and some have never been made.", "series": ["The ions of MF(NH2), in the gas", "The ions of Rh(NH2)X, in the gas", "The ions of RhFX, in the gas", "The ions of RhFₙ(NH2), in the gas", "The ions of RhF₂₋ₙ(NH2)ₙ, in the gas"], "method": {"structure": "The lowest form found of the neutral, a quartet, from starts that the learned potential OrbMol-v2 proposed. It was relaxed in ωB97X-D3(BJ), in PySCF.", "cross_section": "The binary-encounter-Bethe (BEB) model of Kim and Rudd (Phys. Rev. A 50, 3954), a formula with no fitted constant, on the binding and kinetic energies of Hartree–Fock orbitals from PySCF 2.15.1. Those are in def2-TZVP. The level with the largest share (99%) of the orbital that ωB97X-D3(BJ)'s ion lacks is moved to ωB97M-V's vertical ionisation energy, as is any that lies above that, and the others keep Hartree–Fock's energies, which are often too deep. The rates depend strongly on those levels, so they're rougher than the peak. It's the total over all the ions that a collision gives, but leaves out excitation followed by autoionisation. Orbitals of like energies are listed together. Atoms beyond Ne have that basis uncontracted, and SBKJC core potentials, after Huo and Kim (Chem. Phys. Lett. 319, 576). Ionisation from those cores is left out.", "on_G₀W₀'s_levels": "The same sum, on ωB97X-D3(BJ)'s orbitals in that basis, with their binding energies from PySCF's G₀W₀ (density-fitted, by analytic continuation), and with no level moved. Each estimates a band of the photoelectron spectrum, without spin–orbit coupling, though beyond about 20 eV a real band often breaks up into satellites. Levels that DFT puts deeper than 40 eV only keep DFT's energies, and are marked so. A level's make-up is Löwdin's, in the free atoms' orbitals. Each spin has levels of its own, which only roughly stand for the ion's multiplets.", "dipole_and_polarisability": "ωB97M-V without its VV10 term, in PySCF, with all electrons in x2c-TZVPPall and diffuse functions. The polarisability is the electronic part alone, from the dipole in small static fields."}, "checks_against_measurements": ["On 1 measured peak cross section of a transition metal's compound, BEB on Hartree–Fock's levels is off by 0.30 Å² (2.0%), but that is too few to judge. BEB on G₀W₀'s levels is off by 9.7%.", "The rates, and the cross sections away from the peak, aren't checked.", "On 23 measured first photoelectron bands of transition metals' compounds (mostly closed shells), G₀W₀ is off by a mean of 0.25 eV (2.6%) and at most 0.7 eV, which passes the limit of 5% that was set beforehand. Their deeper levels aren't checked.", "On 16 measured polarisabilities (of hydrides, halides, three metallocenes and OsO4), ωB97M-V is off by a mean of 0.31 Å³ (3.6%), which passes the limit of 6% that was set beforehand, as do its trends. It had no case like this one, so this counts as unchecked."], "doubts": ["Some of these results are doubtful; see the notes after them."], "vertical_ionisation_energy_eV": {"ωB97M-V": 9.3, "PBE0-D3(BJ)": 9.23, "r²SCAN-D4": 9.07, "B2GP-PLYP-D3(BJ)": 9.42, "CCSD(T)": 9.3}, "Hartree–Fock_orbitals_[binding_eV,kinetic_eV,electrons]": [[10.1, 40.0, 1], [10.6, 50.9, 1, "moved to the ionisation energy"], [11.6, 52.6, 1], [12.3, 80.8, 1], [13.0, 79.1, 1], [13.6, 84.9, 1], [14.2, 59.9, 1], [14.5, 76.2, 2], [15.3, 76.5, 3], [15.6, 78.8, 1], [16.7, 64.6, 2], [17.4, 37.2, 1], [17.7, 74.4, 1], [18.2, 52.3, 1], [18.7, 68.9, 1], [29.9, 50.4, 2], [39.8, 105.3, 2], [63.3, 65.5, 2], [64.3, 65.9, 1], [69.3, 65.1, 2], [70.7, 65.9, 1], [101.8, 43.6, 1], [106.8, 43.3, 1], [422.6, 601.9, 2], [712.7, 1013.4, 2]], "BEB_cross_section_Å²": {"10 eV": 0.0395, "12 eV": 0.277, "15 eV": 0.857, "20 eV": 2.39, "30 eV": 4.87, "50 eV": 7.18, "70 eV": 7.94, "100 eV": 8.12, "200 eV": 7.01, "500 eV": 4.43, "1000 eV": 2.77}, "its_peak": {"eV": 92, "Å²": 8.13}, "BEB_rate_coefficient_for_Maxwellian_electrons_m³_per_s": {"kT = 2 eV": {"value": 1.6e-16, "with_the_methods'_highest_and_lowest_ionisation_energies": [1.5e-16, 1.7e-16]}, "kT = 3 eV": {"value": 1.3e-15, "with_the_methods'_highest_and_lowest_ionisation_energies": [1.3e-15, 1.3e-15]}, "kT = 5 eV": {"value": 8.8e-15, "with_the_methods'_highest_and_lowest_ionisation_energies": [8.7e-15, 9e-15]}, "kT = 10 eV": {"value": 4.9e-14, "with_the_methods'_highest_and_lowest_ionisation_energies": [4.9e-14, 4.9e-14]}}, "on_G₀W₀'s_levels": {"G₀W₀_levels_[binding_eV,kinetic_eV,electrons,make-up]": [[9.5, 69.3, 1, "58% N 2p, 33% Rh 4d"], [9.5, 71.4, 2, "90% Rh 4d"], [9.8, 56.1, 1, "46% Rh 4d, 28% Rh 5s"], [10.2, 57.1, 1, "48% N 2p, 38% Rh 4d"], [11.1, 79.9, 2, "86% Rh 4d"], [11.4, 79.9, 1, "85% Rh 4d"], [12.2, 69.0, 1, "44% F 2p, 35% N 2p"], [13.0, 74.3, 3, "74% F 2p"], [13.4, 70.9, 1, "59% F 2p, 33% N 2p"], [14.2, 71.6, 1, "48% Rh 4d, 45% F 2p"], [14.2, 75.0, 1, "60% F 2p, 33% Rh 4d"], [15.3, 60.7, 1, "36% N 2p, 33% F 2p"], [16.1, 64.2, 1, "34% Rh 4d, 30% N 2p"], [16.9, 36.4, 1, "64% N 2p, 31% H 1s"], [17.2, 38.4, 1, "61% N 2p, 28% H 1s"], [26.3, 51.4, 1, "63% N 2s, 30% H 1s"], [27.0, 52.2, 1, "64% N 2s, 29% H 1s"], [34.2, 106.9, 2, "94% F 2s"], [56.6, 65.6, 3, "99% Rh 4p", "DFT's"], [58.3, 65.5, 2, "100% Rh 4p", "DFT's"], [60.2, 65.7, 1, "98% Rh 4p", "DFT's"], [90.2, 43.9, 1, "99% Rh 4s", "DFT's"], [92.2, 44.0, 1, "99% Rh 4s", "DFT's"], [392.4, 601.4, 2, "100% N 1s", "DFT's"], [671.9, 1012.9, 2, "100% F 1s", "DFT's"]], "BEB_cross_section_Å²": {"10 eV": 0.0659, "12 eV": 0.578, "15 eV": 1.72, "20 eV": 3.81, "30 eV": 6.7, "50 eV": 9.25, "70 eV": 10.0, "100 eV": 10.1, "200 eV": 8.57, "500 eV": 5.34, "1000 eV": 3.31}, "its_peak": {"eV": 86, "Å²": 10.2}, "BEB_rate_coefficient_for_Maxwellian_electrons_m³_per_s": {"kT = 2 eV": 3e-16, "kT = 3 eV": 2.3e-15, "kT = 5 eV": 1.4e-14, "kT = 10 eV": 7e-14}, "agreement": "Its first level, at 9.51 eV, is 2% above ωB97M-V's vertical ionisation energy without its spin–orbit shift. Its peak is 25% above that on Hartree–Fock's levels, and its rate at kT = 3 eV is 77% above theirs."}, "in_ωB97M-V": {"dipole_moment_D": 3.73, "mean_polarisability_Å³": 7.02}, "atoms_in_ωB97X-D3(BJ)_Å": "Rh 0.000 0.000 0.000; F -1.514 1.066 -0.353; N 1.364 -1.296 0.341; H 1.217 -2.295 0.311; H 2.328 -1.092 0.571", "notes_on_the_results": {"doubts": ["The doublet of RhF(NH2) lies too close to its quartet to be sure of its spin.", "In ωB97M-V, RhF(NH2)⁺ at the neutral's structure is a mixture of spins (⟨S²⟩ is 2.60, against 2.00 for a pure triplet), and no energy is corrected for that."]}, "run_times": ["ωB97X-D3(BJ) relaxations of a neutral species, with its vibrations, and its single points in four functionals and with spin–orbit coupling, and its ions at that structure, its Hartree–Fock orbitals and its dipole in small fields, in PySCF (5 atoms): 784 s on 4 vCPUs (AMD EPYC).", "ωB97X-D3(BJ) single points of a neutral and its cation, with the neutral's Hartree–Fock orbitals and G0W0 levels, in PySCF (5 atoms): 39 s on 4 vCPUs (AMD EPYC)."]}